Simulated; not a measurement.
{"material": "TlCu4Se3", "space_group": "P4/mmm (123)", "method": "Plane-wave PAW DFT in our DFT code, on a perfect, fully ordered crystal, which may really be disordered, or stable only at another pressure or temperature. The main method, r²SCAN, relaxed it at 0 K within its space group, and searched its primitive cell for a lower electronic or magnetic state. Its Fermi surface is in r²SCAN, PBEsol, LAK (the meta-GGA of Lebeda, Aschebrock and Kümmel), HSE06 and r²SCAN with spin–orbit coupling, all from that structure and any moments, with no further search. Spin–orbit coupling is left out unless it's named. The interpolated bands were cut into sheets at a row of energies, for a thermal mean at 295 K, and Chambers's formula was summed over the electrons' semiclassical orbits on them, without magnetic breakdown. Except in any section on phonons, the scattering isn't calculated. Every state is assumed to have either the same mean free path λ or the same relaxation time, whose size then cancels from the weak-field Hall coefficient.", "definitions": "The Hall tensor R is that of E = (R B) × J, and is negative for electrons. Its mean is a third of its trace. The Hall density is 1/|eR|, from that mean, and counts the carriers only for a single round pocket. ρλ is the resistivity times an equal path, and its mean is that of the mean conductivity. The Hall mobility is the size of the mean R over the mean resistivity, so in an anisotropic metal it mixes directions. It's left out where the anisotropy is extreme, or puts it above the mobility for every choice of axes. The ballistic conductance is per area of the named plane. x lies along a, y in the plane of a and b, and z at right angles to both.", "tests": "Our tests, as shares of a Hall tensor's largest component (or of 0.5e-10 m³/C, if that is more), for assumed scattering: in the main method, finer meshes and sheets moved about 4,000 metals' tensors at 0 K by a median 0.3%, about one in 100 by over 10%, and the worst by 56%. Our own sum over the triangles stands in for the orbits where the usual sheets failed, where ρλ differs over tenfold between directions, or where the tensors at 0 and 295 K lie very far apart. In PBEsol, VASP with BoltzTraP2 repeated 131 cells of up to 8 atoms within a median 2.5% for equal paths and 5% for equal times, though a tenth were over about 20% off, and the worst 73%. The finer settings moved the mean transverse magnetoresistance at 100 T nm by a median 0.3% of itself and up to 20%, where it's over 0.001%. HSE06's k-mesh is twice as coarse as the others', and neither it nor the phonons' meshes were tested.", "lab_check": "Our Hall coefficients missed their lab check, which was fixed beforehand for equal paths. In 15 nonmagnetic compounds at room temperature, two of them silicides and none an aluminide, the main method's differed from the measured ones by a median 59%, with one sign wrong, and 5 of 14 elements' signs were wrong too. For equal times the compounds' differed by 57%, with no sign wrong. With the phonons' own scattering they differed by 39%, with no sign wrong, in the 14 that gave a value. Most of the measurements are of films or were read off figures, and three doubtful ones were left out. Other studies of three of our worst misses, which we looked for only afterwards, differ from those used by up to tenfold and lie nearer to ours, so these figures may overstate our errors up to twofold.", "series": ["Crystals in P4/mmm with 4 Cu, 1+2 Se and 1 X in the primitive cell: Hall coefficients"], "doubts": ["Some of these results are doubtful; see the notes after them."], "with_the_phonons'_scattering": "Its phonons weren't calculated, so its stability is unchecked too.", "Hall_coefficient_at_295_K_for_assumed_scattering_1e-10_m3_C": {"r²SCAN": {"equal_mean_free_paths": {"field along a": 3.32, "field along c": 8.38, "mean": 5.01}, "equal_relaxation_times": {"field along a": -4.25, "field along c": 3.21, "mean": -1.76}}, "PBEsol": {"equal_mean_free_paths": {"field along a": 2.39, "field along c": 8.45, "mean": 4.41}, "equal_relaxation_times": {"field along a": -6.16, "field along c": 2.61, "mean": -3.24}}, "LAK": {"equal_mean_free_paths": {"field along a": 4.21, "field along c": 8.79, "mean": 5.74}, "equal_relaxation_times": {"field along a": -2.93, "field along c": 3.57, "mean": -0.761}}, "HSE06": {"equal_mean_free_paths": {"field along a": 3.47, "field along c": 7.5, "mean": 4.81}, "equal_relaxation_times": {"field along a": -2.84, "field along c": 3.12, "mean": -0.852}}, "r²SCAN with spin–orbit coupling": {"equal_mean_free_paths": {"field along a": 2.89, "field along c": 8.32, "mean": 4.7}, "equal_relaxation_times": {"field along a": -4.15, "field along c": 3.22, "mean": -1.69}}}, "its_mean_for_equal_paths": {"sign": "All 5 methods with a value have it positive, though they share that assumption.", "range_across_methods_1e-10_m3_C": 1.33, "as_percent_of_their_mean_size": 27.0, "equal_times_give_the_opposite_sign_in": ["r²SCAN", "PBEsol", "LAK", "HSE06", "r²SCAN with spin–orbit coupling"]}, "by_band_in_r²SCAN_for_equal_paths": {"about": "The bands near the Fermi level, upwards in energy, but for those with next to no part. Two that a screw axis sticks together on a face of the zone count as one.", "bands": [{"percent_of_the_conductivity": 0.4, "part_of_the_mean_Hall_coefficient_1e-10_m3_C": 0.301}, {"percent_of_the_conductivity": 38.9, "part_of_the_mean_Hall_coefficient_1e-10_m3_C": 6.51}, {"percent_of_the_conductivity": 60.7, "part_of_the_mean_Hall_coefficient_1e-10_m3_C": -1.81}]}, "magnetoresistance": {"about": "The rise of the resistivity in a field, in % and to no finer than 0.001, for equal paths. It depends only on the field times the path. A mean is over fields and currents along x, y and z. These values have no lab check.", "transverse_mean": {"r²SCAN": {"100 T nm": 1.4, "1000 T nm": 58.0}, "PBEsol": {"100 T nm": 1.6, "1000 T nm": 61.0}, "LAK": {"100 T nm": 1.4, "1000 T nm": 56.0}, "HSE06": {"100 T nm": 1.3, "1000 T nm": 54.0}, "r²SCAN with spin–orbit coupling": {"100 T nm": 1.4, "1000 T nm": 57.0}}, "longitudinal_mean": {"r²SCAN": {"100 T nm": 0.79, "1000 T nm": 28.0}, "PBEsol": {"100 T nm": 0.78, "1000 T nm": 24.0}, "LAK": {"100 T nm": 0.83, "1000 T nm": 31.0}, "HSE06": {"100 T nm": 0.74, "1000 T nm": 26.0}, "r²SCAN with spin–orbit coupling": {"100 T nm": 0.73, "1000 T nm": 26.0}}, "in_r²SCAN_at_100_T_nm": {"field along x": {"current along x": 0.18, "current along y": 0.36, "current along z": 2.4}, "field along y": {"current along x": 0.36, "current along y": 0.18, "current along z": 2.4}, "field along z": {"current along x": 1.5, "current along y": 1.5, "current along z": 2.0}}}, "Fermi_surface": {"r²SCAN": {"rho_lambda_1e-16_ohm_m2": {"along a": 23.3, "along c": 123.0, "mean": 31.9}, "mean_speed_1e5_m_s": 3.66, "ballistic_conductance_1e15_S_m2": {"(001)": 0.1, "(100)": 0.289, "(110)": 0.28, "(101)": 0.273, "(111)": 0.271}}, "PBEsol": {"rho_lambda_1e-16_ohm_m2": {"along a": 22.5, "along c": 98.2, "mean": 30.3}, "mean_speed_1e5_m_s": 3.71, "ballistic_conductance_1e15_S_m2": {"(001)": 0.116, "(100)": 0.297, "(110)": 0.295, "(101)": 0.283, "(111)": 0.287}}, "LAK": {"rho_lambda_1e-16_ohm_m2": {"along a": 23.8, "along c": 152.0, "mean": 33.1}, "mean_speed_1e5_m_s": 3.55, "ballistic_conductance_1e15_S_m2": {"(001)": 0.0888, "(100)": 0.283, "(110)": 0.269, "(101)": 0.267, "(111)": 0.261}}, "HSE06": {"rho_lambda_1e-16_ohm_m2": {"along a": 24.6, "along c": 128.0, "mean": 33.7}, "mean_speed_1e5_m_s": 4.95, "ballistic_conductance_1e15_S_m2": {"(001)": 0.0929, "(100)": 0.276, "(110)": 0.262, "(101)": 0.261, "(111)": 0.255}}, "r²SCAN with spin–orbit coupling": {"rho_lambda_1e-16_ohm_m2": {"along a": 23.3, "along c": 122.0, "mean": 31.9}, "mean_speed_1e5_m_s": 3.61, "ballistic_conductance_1e15_S_m2": {"(001)": 0.1, "(100)": 0.289, "(110)": 0.28, "(101)": 0.273, "(111)": 0.272}}}, "at_0_K": {"Hall_coefficient_1e-10_m3_C": {"r²SCAN": {"equal_mean_free_paths": {"field along a": 2.81, "field along c": 11.9, "mean": 5.84}, "equal_relaxation_times": {"field along a": -4.14, "field along c": 2.92, "mean": -1.79}}}, "largest_change_of_a_component_with_finer_meshes_and_sheets_in_r²SCAN": {"equal_mean_free_paths": {"1e-10_m3_C": 0.031, "percent_of_the_largest_component": 0.3}, "equal_relaxation_times": {"1e-10_m3_C": 0.009, "percent_of_the_largest_component": 0.2}}}, "copper_calculated_likewise": {"Hall_coefficient_at_295_K_1e-10_m3_C": {"with_the_phonons'_scattering": {"r²SCAN": -0.399, "PBEsol": -0.389, "RPBE": -0.477}, "equal_mean_free_paths": {"r²SCAN": -0.357, "PBEsol": -0.358, "LAK": -0.35, "HSE06": -0.375}, "equal_relaxation_times": {"r²SCAN": -0.452, "PBEsol": -0.453, "LAK": -0.444, "HSE06": -0.472}}, "transverse_magnetoresistance_at_100_T_nm_percent": {"r²SCAN": 0.027, "PBEsol": 0.027, "LAK": 0.027, "HSE06": 0.028}}, "structure_in_r²SCAN": {"conventional_cell": {"lengths_A": [3.9092, 3.9092, 10.1594], "angles_deg": [90.0, 90.0, 90.0]}, "primitive_vectors_A": [[3.9092, 0.0, 0.0], [0.0, 3.9092, 0.0], [0.0, 0.0, 10.1594]], "fractional_sites": [["Tl", 0.0, 0.0, 0.0], ["Cu", 0.0, 0.5, 0.3397], ["Cu", 0.5, 0.0, 0.3397], ["Cu", 0.0, 0.5, 0.6603], ["Cu", 0.5, 0.0, 0.6603], ["Se", 0.0, 0.0, 0.5], ["Se", 0.5, 0.5, 0.2003], ["Se", 0.5, 0.5, 0.7997]]}, "notes_on_the_results": {"doubts": ["In HSE06 the program warned of a possible lower state, with a gap or unpaired spins, though true metals can get that warning too. None was searched for.", "The mean Hall coefficient's sign depends on the scattering: r²SCAN's for equal paths is the opposite of that for equal times, and so may be wrong.", "In r²SCAN its ρλ differs 5.3-fold between directions, so a polycrystal's Hall coefficient can lie far from this mean."]}, "run_times": ["r²SCAN relaxation of the crystal, with a search for lower electronic states, in our DFT code (8 atoms): 74 s on 32 vCPUs (Intel Xeon).", "r²SCAN Fermi sheets at 295 K, with their orbits in a magnetic field, in our DFT code (8 atoms): 142 s on 16 vCPUs (AMD EPYC).", "r²SCAN Fermi sheets at 0 K, with their orbits in a magnetic field, in our DFT code, 2 runs (8 atoms): 17 to 18 s each on 16 vCPUs (AMD EPYC, Intel Xeon).", "PBEsol Fermi sheets at 295 K, with their orbits in a magnetic field, in our DFT code (8 atoms): 168 s on 16 vCPUs (AMD EPYC).", "LAK Fermi sheets at 295 K, with their orbits in a magnetic field, in our DFT code (8 atoms): 62 s on 16 vCPUs (AMD EPYC).", "HSE06 Fermi sheets at 295 K, with their orbits in a magnetic field, in our DFT code (8 atoms): 96 s on 16 vCPUs (AMD EPYC).", "r²SCAN with spin–orbit coupling Fermi sheets at 295 K, with their orbits in a magnetic field, in our DFT code (8 atoms): 126 s on 16 vCPUs (AMD EPYC)."]}